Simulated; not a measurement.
{"formula": "Cu3SbSe3", "space_group": "Pnma", "property": "point defect", "of": {"defect": "interstitial Cu"}, "method": {"name": "r²SCAN supercell at one k-point, searched from several starting structures in PBEsol, corrected for its size, and set against HSE06's band edges", "program": "VASP 6.6.1, with our DFT code for the band edges and the permittivity, and pydefect 0.10.1 for the correction"}, "notes": ["Charges from +3 to −1 were calculated, in a supercell of 56 atoms whose images lie 10.5 Å apart. There, at one mean-value k-point, away from Γ, VASP relaxed twelve defect structures with PBEsol, and then, with r²SCAN, the best at each charge that the defect held. A relaxation stops, often at its first step in the second functional, once it is predicted to gain under 4 meV more in the first or 8 meV in the second, and that gain is counted. One that runs out of steps may have up to 50 meV left. The size correction (after Kumagai and Oba) uses a static permittivity of 12.2 to 18.9 by axis.", "Where Cu has a partly filled d or f shell, its levels are less sure, since r²SCAN misplaces such a shell.", "Only its likeliest places were calculated, so a lower one may have been missed. Only the nearest neighbours are listed, so longer bonds may be left out.", "The remaining notes are on the crystal's structure and ground state.", "r²SCAN puts Cu's and Ag's filled d levels too high, so such a compound's gap is typically 0.6 to 1.1 eV too narrow, and can close."], "caution": "Some of these results are doubtful; see the notes after them.", "values": {"host_band_gap_eV": 1.32, "stable_charges": [1, -1], "transition_levels": [{"charges": "+1/-1", "above_valence_band_eV": 0.95, "below_conduction_band_eV": 0.37}], "formation_energy_with_fermi_level_at_valence_band_top_eV": {"+1": 0.04, "-1": 1.94}, "formation_energy_with_fermi_level_in_mid_gap_eV": 0.7, "growth_for_these_energies": {"favours_the_defect": "most", "chemical_potentials_from_elements_at_0_K_eV": {"Cu": 0.0}, "in_equilibrium_with": ["the phases into which the crystal would decompose, in its place", "elemental Cu"]}}, "structure": {"cell": {"a": 8.017, "b": 10.604, "c": 6.829}, "sites": [["Cu", "4c", 0.209, 0.25, 0.0532], ["Cu", "8d", 0.1034, 0.0508, 0.2269], ["Sb", "4c", 0.2472, 0.25, 0.6165], ["Se", "4c", 0.0089, 0.25, 0.3555], ["Se", "8d", 0.1576, 0.0598, 0.8449]], "relaxed_in": "r²SCAN", "starting_structure": "a measured one from the Crystallography Open Database"}, "ground_state": {"method": "r²SCAN", "program": "our DFT code", "energy_above_hull_meV_per_atom": 31, "magnetic_order": "none"}, "notes_on_the_results": {"notes": ["Aligned by the mean electrostatic potential, HSE06's valence-band top lies 0.57 eV below r²SCAN's, and its conduction-band bottom 0.02 eV above r²SCAN's, whose gap is 0.73 eV with the supercell's settings. These values leave out spin–orbit coupling, which narrows the ground state's gap by 0.03 eV. Unless it is said below, a deep level stays put while those edges move, so its depth changes by that edge's shift.", "The level (+1/−1) takes more than one electron at once (negative U), and there the charge 0 lies 0.34 eV higher by a hydrogen-like estimate.", "At a charge of +1, it has 3 Se at 2.34 to 2.50 Å and 4 Cu at 2.51 to 2.68 Å, and one Cu atom has moved 1.1 Å off its site. At a charge of −1, it has 2 Se at 2.40 to 2.45 Å, 2 Sb at 2.51 to 2.56 Å and 2 Cu at 2.59 to 2.65 Å, and one Cu atom has moved 1.2 Å away from it.", "These energies put the crystal 31 meV per atom above its competing phases of other formulas, so it is taken as level with them, which narrows the chemical potentials' range or fixes them."], "on_the_method": {"known_error": "This sort of defect wasn't checked systematically, but donors' levels deeper than 0.1 eV were 0.4 eV from measured ones on average, and anion vacancies' 0.6 eV; formation energies were 0.5 eV off for Schottky and Frenkel pairs, nearly all in halides, and a like calculation of neutral oxygen vacancies was 0.8 eV off."}}, "run_times": {"this_property": ["Our DFT code, HSE06 single point with band energies (28 atoms, 36 k-points, bands at 4 k-points): 9.9 min on 32 vCPUs (AMD EPYC).", "Our DFT code, r²SCAN single point with band energies (28 atoms, 54 k-points, bands at 4 k-points): 16 s on 16 vCPUs (AMD EPYC).", "Our DFT code, r²SCAN DFPT Γ-point phonons, permittivity and Born charges with their ground state (28 atoms, 54 k-points, further k-points of its own for the field's response): 7.7 min on 16 vCPUs (AMD EPYC).", "pydefect, finite-size charge corrections, 11 runs: 2 to 4 s each on 4 vCPUs (Intel Xeon), summing to 25 s.", "Its runs, timed or not, include those on the perfect crystal, and any on an element, but not those behind its hull of competing phases."]}}